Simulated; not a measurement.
{"formula": "CrN", "space_group": "P6_3/mmc", "property": "effective masses", "method": {"name": "r²SCAN without spin–orbit coupling or phonons, as the bare bands' conductivity masses, averaged over each edge's carriers at 300 K", "program": "The DFT code and BoltzTraP2 26.3.1", "known_error": "We have no test on magnets, whose masses depend strongly on the functional."}, "notes": ["A carrier's mass is the harmonic mean over directions.", "The distance to the next band is the least at one k-point, among the states within 0.1 eV of the edge.", "The masses are averaged over magnetic domains.", "The moments are held in their order, which a real crystal may have lost at 300 K. Another order, even of nearly the same energy, can halve or double a heavy mass.", "The magnetic cell is 4 times as large as the crystal's primitive cell. That folds the bands, so the next band can be the same one, brought from another wavevector.", "The remaining notes are on the crystal's structure and ground state.", "r²SCAN can choose the wrong magnetic order, or give one to a crystal that really has none."], "caution": "Some of these results are doubtful; see the notes after them.", "structure": {"cell": {"a": 2.863, "c": 4.983}, "sites": [["Cr", "2a", 0, 0, 0], ["N", "2c", "1/3", "2/3", 0.25]], "relaxed_in": "r²SCAN", "starting_structure": "a calculated one from the Open Quantum Materials Database"}, "values": {"electron_mass_mₑ": 1.1, "electron_masses_by_direction_mₑ": {"in the ab plane": 8.2, "along c": 0.42}, "electron_density_of_states_mass_mₑ": 6.1, "effective_density_of_conduction_states_at_300_K_per_cm3": 3.8e+20, "distance_to_the_next_conduction_band_of_its_spin_eV": 0.0, "hole_mass_mₑ": 2.7, "hole_masses_by_direction_mₑ": {"in the ab plane": 2.6, "along c": 2.9}, "hole_density_of_states_mass_mₑ": 5.7, "effective_density_of_valence_states_at_300_K_per_cm3": 3.4e+20, "distance_to_the_next_valence_band_of_its_spin_eV": 0.0}, "ground_state": {"method": "r²SCAN", "program": "dft", "energy_above_hull_meV_per_atom": 22, "magnetic_order": "antiferromagnetic"}, "notes_on_the_results": {"notes": ["HSE06 puts a band edge in another valley, so the masses may differ from these.", "The gap of these bands, 1.25 eV, is well under HSE06's, 2.46, but HSE06 can overstate the gaps of such compounds, so either may be the nearer.", "The remaining notes are on the crystal's structure and ground state.", "The crystal lies 22 meV per atom above another structure of this formula, a measured one (COD 9016422) in space group Fm-3m.", "A non-collinear magnetic order, of which none was calculated, is likely to be lower.", "In its magnetic order, a distortion strains the crystal by up to 0.7% and shifts atoms by up to 0.06 Å, which is averaged out in the structure that is given.", "Without a U, the gap in r²SCAN of a compound with moments on an open d shell can be several times too narrow."]}, "run_times": {"this_property": ["r²SCAN single point with band energies, 7 runs (16 atoms, 256 k-points, spin-polarised): from 8 s (bands at 2 k-points) to 24 s (bands at 320 k-points) on 16 vCPUs (AMD EPYC), summing to 1.9 min.", "BoltzTraP2, band interpolation and Boltzmann transport (16 atoms, 20 bands, 814 irreducible k-points): 56 s on 4 vCPUs (AMD EPYC).", "Together these used 35 vCPU-minutes."]}}